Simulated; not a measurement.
{"formula": "TaNbSi4", "space_group": "C2/m", "property": "electric field gradients and quadrupole couplings", "method": {"name": "r²SCAN", "program": "dft", "known_error": "In our tests on 74 crystals, 83 quadrupole couplings of various elements lay typically 10% from the measured ones, and within 25% four times in five, though small ones can be far off."}, "notes": ["The gradients are for atoms at rest. Vzz is the tensor's principal value of largest size. A coupling is the size of eQVzz/h, for the isotope's tabulated quadrupole moment Q (Stone, IAEA, INDC(NDS)-0833, 2021). A site's number counts its element's sites in the structure's order.", "Spin–orbit coupling is left out, which can move the gradients at and beside Ta. In our tests it moved some heavy elements' by next to nothing, and Bi's in Bi₂Se₃ by over half."], "caution": "Some of these results are doubtful; see the notes after them.", "structure": {"cell": {"a": 8.811, "b": 3.269, "c": 6.539, "beta": 111.78}, "sites": [["Ta", "2a", 0, 0, 0], ["Nb", "2c", 0, 0, 0.5], ["Si", "4i", 0.3313, 0, 0.1661], ["Si", "4i", 0.3315, 0, 0.6654]], "relaxed_in": "r²SCAN", "starting_structure": "a calculated one from the Alexandria database"}, "values": {"sites": {"Ta": {"Vzz_1e21_V_per_m2": -3.4, "asymmetry": 0.15, "isotope": "181Ta", "quadrupole_coupling_size_MHz": 261, "highest_NQR_line_MHz": 55.8}, "Nb": {"Vzz_1e21_V_per_m2": -0.85, "asymmetry": 0.28, "Vzz_axis": "towards a neighbouring Si", "isotope": "93Nb", "quadrupole_coupling_size_MHz": 6.6, "highest_NQR_line_MHz": 1.09}, "Si1": {"Vzz_1e21_V_per_m2": -0.55, "asymmetry": 0.02}, "Si2": {"Vzz_1e21_V_per_m2": -0.52, "asymmetry": 0.03}}}, "ground_state": {"method": "r²SCAN", "program": "dft", "energy_above_hull_meV_per_atom": 100, "magnetic_order": "none"}, "notes_on_the_results": {"notes": ["By Löwdin's projections, Nb's d orbitals hold 4.59 electrons, and dxy + dx²−y² − (dxz + dyz)/2 − dz² is 0.00, with z along the axis of Vzz. These counts move charge from anions to cations, so they compare only between sites with like neighbours, and to about 0.03 electron. A positive imbalance makes Vzz more positive, but uneven p orbitals, which aren't counted, often outweigh it.", "At Ta, Si1 and Si2, a coarser mesh of k-points may change the gradient by up to a quarter, or by 0.04 × 10²¹ V/m² where it is small."]}, "run_times": {"this_property": ["r²SCAN single point with electric field gradients, 2 runs (6 atoms): 11 s (2,160 k-points) and 16 s (4,500 k-points) on 16 vCPUs (AMD EPYC).", "r²SCAN single point (6 atoms, 972 k-points): 23 s on 4 vCPUs (AMD EPYC).", "Together these used 8.7 vCPU-minutes."]}}